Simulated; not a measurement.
{"formula": "Hf4AuGaN2", "space_group": "P-6m2", "property": "Mössbauer parameters", "of": {"nucleus": "197Au"}, "method": {"name": "r²SCAN", "program": "dft", "known_error": "Those of linear gold(I) were 11 to 38% too small, and those of square-planar gold(III) up to 1.9 mm/s off, most of all where the measured one is near zero."}, "notes": ["Spin–orbit coupling is left out, which can move the gradients at and beside Hf and Au. In our tests it moved some heavy elements' by next to nothing, and Bi's in Bi₂Se₃ by over half.", "The line was fitted to shifts from −1.47 to +2.45 mm/s, so one outside that range may be further off."], "structure": {"cell": {"a": 3.232, "c": 13.82}, "sites": [["Hf", "2g", 0, 0, 0.3419], ["Hf", "2h", "1/3", "2/3", 0.1614], ["Au", "1a", 0, 0, 0], ["Ga", "1d", "1/3", "2/3", 0.5], ["N", "2i", "2/3", "1/3", 0.2504]], "relaxed_in": "r²SCAN", "starting_structure": "a calculated one from the Open Quantum Materials Database"}, "values": {"sites": {"Au": {"isomer_shift_mm_per_s": null, "quadrupole_splitting_mm_per_s": -5.66, "Vzz_1e21_V_per_m2": -53.4, "asymmetry": 0, "Vzz_axis": "along c"}}}, "ground_state": {"method": "r²SCAN", "program": "dft", "energy_above_hull_meV_per_atom": 65, "magnetic_order": "none"}, "notes_on_the_results": {"notes": ["The parameters are for atoms at rest. Velocities are for the γ ray of 77.3 keV. The splitting has the sign of eQVzz, for the ground level's tabulated quadrupole moment Q of +547 mb (Stone, IAEA, INDC(NDS)-0833, 2021).", "At Au the isomer shift comes out as +5.26 mm/s.", "By Löwdin's projections in the DFT code, Au's d orbitals hold 9.52 electrons, and dxy + dx²−y² − (dxz + dyz)/2 − dz² is +0.10, with z along the axis of Vzz. These counts move charge from anions to cations, so they compare only between sites with like neighbours, and to about 0.03 electron. A positive imbalance makes Vzz more positive, but uneven p orbitals, which aren't counted, often outweigh it.", "The isomer shift is against a source in Pt, from the density at the nucleus by a straight line that is fitted to the measured shifts of 12 sites. It misses those by nearly a fifth of their range, so the shift isn't given as a value."]}, "run_times": {"this_property": ["r²SCAN single point with electric field gradients (8 atoms, 3,750 k-points): 3.1 min on 4 vCPUs (Intel Xeon).", "r²SCAN single point with electric field gradients on a coarser k-mesh as a check (8 atoms, 2,000 k-points): 37 s on 4 vCPUs (Intel Xeon).", "r²SCAN single point (8 atoms, 900 k-points): 42 s on 4 vCPUs (AMD EPYC).", "Together these used 18 vCPU-minutes."]}}